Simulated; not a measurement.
{"formula": "KNaCrO4", "space_group": "P3m1", "property": "orbital make-up of the electronic states", "method": {"name": "r²SCAN, with Löwdin's projections of the states", "program": "our DFT code", "known_error": "In our tests on 61 crystals, our DFT code and VASP agreed within 0.05 eV on a centre and 1 point on a share nine times in ten, but another choice of orbitals often changes a share by 10 to 60% of itself, and typically moves a centre by 0.1 eV, or by 0.3 for an early metal's d and 0.7 for a metal's p."}, "notes": ["Our DFT code projects the states on free atoms' orbitals, made orthogonal by Löwdin's method, and our own script averages over energy, so counts and shares are approximate.", "A shell's centre is the mean energy of the middle 80% of its filled states, over all its element's atoms, and its marks are the means around their 10% and 90% points. Its count includes its share of the bonds, so a formally empty shell has one too.", "What a shell has below the lowest energy that is counted, as in the 2s bands of N, O and F, is left out, so its count can be short.", "Energies are from the valence-band top, and states are counted down to −12 eV, or −17 for K 3p. A shell may have gaps between its marks, so its centre is a mean and needn't be a level. Weight in a distant band can pull a mark far out, and the centre too.", "The shares of the highest filled and the lowest empty state are means over any states that are degenerate with them. Those within 0.3 eV can differ, since a flatter band nearby can outweigh that state.", "The rest of the states lies in shells that aren't named, such as most elements' outer s, or in no orbital, as between the atoms. Most metals' empty p shells aren't projected on, so their neighbours' counts and shares take in part of that weight.", "The remaining notes are on the crystal's structure and ground state.", "In a chromate or an alkali metal's vanadate, the gap in r²SCAN can be too wide, as four were by 15 to 23% in our tests."], "structure": {"cell": {"a": 5.757, "c": 7.346}, "sites": [["K", "1a", 0, 0, 0], ["K", "1b", "1/3", "2/3", 0.3458], ["Na", "1a", 0, 0, 0.5003], ["Na", "1c", "2/3", "1/3", 0.6892], ["Cr", "1b", "1/3", "2/3", 0.7789], ["Cr", "1c", "2/3", "1/3", 0.2202], ["O", "1b", "1/3", "2/3", 0.999], ["O", "1c", "2/3", "1/3", -0.0019], ["O", "3d", 0.1788, 0.8212, 0.6997], ["O", "3d", 0.8207, 0.1793, 0.2997]], "relaxed_in": "r²SCAN", "starting_structure": "a calculated one, made by putting other elements into a structure from the Materials Project or the Crystallography Open Database and relaxing it with the learned potential PET-OMat"}, "values": {"filled_shells": {"K 3p": {"electrons_per_atom": 6.0, "centre_eV": -10.91, "lower_mark_eV": -11.0, "upper_mark_eV": -10.8}, "Cr 3d": {"electrons_per_atom": 3.9, "centre_eV": -3.37, "lower_mark_eV": -3.7, "upper_mark_eV": -3.1}, "O 2p": {"electrons_per_atom": 4.8, "centre_eV": -1.74, "lower_mark_eV": -3.5, "upper_mark_eV": -0.2}}, "shares_within_0.3_eV_of_the_valence_band_top_percent": {"O 2p": 99, "the rest": 1}, "shares_within_0.3_eV_of_the_conduction_band_bottom_percent": {"Cr 3d": 53, "O 2p": 39, "the rest": 8}, "shares_of_the_highest_filled_state_percent": {"O 2p": 99, "the rest": 1}, "shares_of_the_lowest_empty_state_percent": {"Cr 3d": 52, "O 2p": 36, "the rest": 12}}, "ground_state": {"method": "r²SCAN", "program": "our DFT code", "energy_above_hull_meV_per_atom": 18, "magnetic_order": "none"}, "notes_on_the_results": {"notes": ["The highest energy at which K 3p holds most of the states is −10.73 eV, and the next band begins 6.80 eV above that."]}, "run_times": {"this_property": ["Our DFT code, r²SCAN single point with density of states (14 atoms, 100 k-points, 968-point k-mesh for the density of states): 38 s on 16 vCPUs (Intel Xeon)."]}}